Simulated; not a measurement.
{"material": "amorphous Si₀.₉Al₀.₁O₁.₆₇N₀.₁₉ on InP", "family": "amorphous insulators on silicon, germanium and other cubic channels", "design": {"channel": "InP", "host": "Si", "guest": "Al", "share": 0.1, "nitrogen": 0.1}, "what": "one periodic stack of amorphous Si₀.₉Al₀.₁O₁.₆₇N₀.₁₉ and InP(001), with two interfaces", "formula": "Al6In48N12O107P40Si52", "method": "A stack is periodic, with two abrupt interfaces on InP(001), and has no native oxide, interlayer, hydrogen or fixed charge. Both of the channel's faces end in In. The insulator has just enough extra anions to take the electrons of the faces' cut bonds. The insulator was melted and quenched between the faces by the learned potential PET-MAD, with every mass set to 25 u, under restraints that keep the channel whole, its back bonds free of anions, the anions apart and the film unpolarised. Then r²SCAN relaxed it for up to about eight steps at one k-point, with the channel's inner planes held, and lined up the two sides by the potentials at their atoms. The insulator's edges are medians over 6 cells of the glass alone, which PET-MAD quenched and r²SCAN relaxed. They are from PBE0 with 1/ε∞ of exact exchange, in one snapshot of PET-MAD's zero-point and 300 K vibrations. The channel's edges are HSE06's at r²SCAN's lattice, with the valence edge raised as spin–orbit coupling raises r²SCAN's. The code is our DFT code, but for the channel's lattice and spin–orbit shift and the glass's ε∞, which are VASP's.", "check_against_measurements": {"summary": "This method failed its check, against internal photoemission from one group on 12 channels and photoemission from seven groups on silicon. Between channels, a change in the insulator's conduction edge over the channel's valence edge was 0.68 eV off (root mean square), where 0.5 was allowed and predicting no change gives 0.70. A change of insulator was 0.69 eV off for electrons, against 0.64, and 0.87 for holes, against 0.92. Without silica, both were about twice as far off as predicting no change. Against internal photoemission, the conduction edges of insulators other than silica lay 0.5 eV too low on silicon, on average, and 0.5 eV too high on germanium. Barriers for holes were 0.7 eV too high on average, and Al₂O₃'s and HfO₂'s on silicon 0.9 to 2.3 eV too high. Nine of the alloy channels weren't compared, SiGe among them. The channel's gap, which the barrier for electrons subtracts, is unchecked, as are the density, the permittivity and the bonds.", "properties": {}}, "caveats": ["The potential feels no long-range field, and it sets where the ions near the interface end up, and so the interface's dipole. Melting eight pairs again in r²SCAN moved their mean barriers by up to 0.7 eV, and the standard errors leave that out.", "A stack has a gap if r²SCAN gives it over 0.3 eV at its one k-point. The others are averaged in, and the mean is unsound if they are the majority.", "By our own rule, a cell is partly crystallised if its cations' strongest Bragg peak is over half a perfect crystal's. Glassy ones have 0.15 to 0.4 of it, and some lie between.", "The hybrid's gaps of these glasses can miss those of real films by about 2 eV either way. Silica's is 9.9 eV against a measured 8.9 (Afanas'ev and Stesmans, 2000)."], "this_stack": {"electron_barrier_ev": 3.658, "hole_barrier_ev": 3.103, "r2scan_gap_at_one_k_point_ev": 1.714}, "mean_of_all_stacks": {"electron_barrier_ev": 4.374, "hole_barrier_ev": 2.39, "percent_with_a_gap": 50.0}, "partly_crystallised": false, "strongest_bragg_peak_of_the_cations": 0.18, "mean_atom_of_the_channel_faces": {"bonds_to_insulator_anions": 2.188, "bonds_to_insulator_cations": 0.125, "bonds_along_the_face": 0.0, "share_with_under_four_bonds": 0.125}, "largest_force_left_ev_angstrom": 0.086, "quench_ps": 13.8, "structure_from_learned_potential": {"lattice_angstrom": [[11.81, 0.0, 0.0], [0.0, 11.81, 0.0], [0.0, 0.0, 33.636]], "sites_fractional": [["In", 0.9531, 0.9836, 0.4409], ["In", 0.2845, 0.2716, 0.431], ["In", 0.0265, 0.5035, 0.44], ["In", 0.21, 0.746, 0.4369], ["In", 0.5227, 0.0162, 0.4402], ["In", 0.7804, 0.2622, 0.4342], ["In", 0.5257, 0.5342, 0.4363], ["In", 0.7556, 0.7382, 0.4387], ["P", 0.1366, 0.3757, 0.3933], ["P", 0.3826, 0.1175, 0.3942], ["P", 0.1005, 0.8826, 0.3933], ["P", 0.3705, 0.6346, 0.398], ["P", 0.6293, 0.3786, 0.3971], ["P", 0.8782, 0.1242, 0.3902], ["P", 0.6286, 0.8749, 0.3971], ["P", 0.8823, 0.6105, 0.3956], ["In", 0.006, 0.2522, 0.3497], ["In", 0.2435, 0.9944, 0.3524], ["In", 0.9939, 0.7451, 0.3509], ["In", 0.2586, 0.5077, 0.3505], ["In", 0.5044, 0.2521, 0.3513], ["In", 0.7458, 0.9974, 0.3501], ["In", 0.4996, 0.7539, 0.3525], ["In", 0.7513, 0.5001, 0.3509], ["P", 0.125, 0.125, 0.3072], ["P", 0.375, 0.375, 0.3072], ["P", 0.125, 0.625, 0.3072], ["P", 0.375, 0.875, 0.3072], ["P", 0.625, 0.125, 0.3072], ["P", 0.875, 0.375, 0.3072], ["P", 0.625, 0.625, 0.3072], ["P", 0.875, 0.875, 0.3072], ["In", 0.0, 0.0, 0.2633], ["In", 0.25, 0.25, 0.2633], ["In", 0.0, 0.5, 0.2633], ["In", 0.25, 0.75, 0.2633], ["In", 0.5, 0.0, 0.2633], ["In", 0.75, 0.25, 0.2633], ["In", 0.5, 0.5, 0.2633], ["In", 0.75, 0.75, 0.2633], ["P", 0.125, 0.375, 0.2194], ["P", 0.375, 0.125, 0.2194], ["P", 0.125, 0.875, 0.2194], ["P", 0.375, 0.625, 0.2194], ["P", 0.625, 0.375, 0.2194], ["P", 0.875, 0.125, 0.2194], ["P", 0.625, 0.875, 0.2194], ["P", 0.875, 0.625, 0.2194], ["In", 0.0, 0.25, 0.1756], ["In", 0.25, 0.0, 0.1756], ["In", 0.0, 0.75, 0.1756], ["In", 0.25, 0.5, 0.1756], ["In", 0.5, 0.25, 0.1756], ["In", 0.75, 0.0, 0.1756], ["In", 0.5, 0.75, 0.1756], ["In", 0.75, 0.5, 0.1756], ["P", 0.125, 0.125, 0.1317], ["P", 0.375, 0.375, 0.1317], ["P", 0.125, 0.625, 0.1317], ["P", 0.375, 0.875, 0.1317], ["P", 0.625, 0.125, 0.1317], ["P", 0.875, 0.375, 0.1317], ["P", 0.625, 0.625, 0.1317], ["P", 0.875, 0.875, 0.1317], ["In", 0.0023, 0.9985, 0.0901], ["In", 0.2517, 0.2506, 0.0875], ["In", 0.0066, 0.4915, 0.0844], ["In", 0.2572, 0.7421, 0.0893], ["In", 0.4995, 0.0036, 0.0891], ["In", 0.7499, 0.2551, 0.086], ["In", 0.4987, 0.5033, 0.0865], ["In", 0.7623, 0.7395, 0.0883], ["P", 0.1395, 0.3692, 0.0376], ["P", 0.3788, 0.1289, 0.0432], ["P", 0.1325, 0.872, 0.0511], ["P", 0.3772, 0.6299, 0.0386], ["P", 0.6357, 0.3944, 0.0421], ["P", 0.8875, 0.1265, 0.0432], ["P", 0.6233, 0.8669, 0.0518], ["P", 0.8914, 0.6254, 0.0414], ["In", 0.0514, 0.2019, 0.9983], ["In", 0.281, 0.9619, 0.0059], ["In", 0.0249, 0.7528, 0.9973], ["In", 0.2524, 0.5134, 0.9901], ["In", 0.4882, 0.2798, 0.0055], ["In", 0.7691, 0.9743, 0.0139], ["In", 0.5184, 0.7513, 0.9977], ["In", 0.7437, 0.5397, 0.9927], ["Si", 0.3618, 0.8643, 0.7165], ["O", 0.6462, 0.167, 0.8917], ["O", 0.0696, 0.2115, 0.8052], ["O", 0.1342, 0.2164, 0.5016], ["Si", 0.071, 0.6113, 0.9162], ["N", 0.1418, 0.4397, 0.6979], ["O", 0.3331, 0.2096, 0.5265], ["O", 0.6928, 0.0696, 0.531], ["O", 0.3508, 0.3615, 0.8193], ["O", 0.3545, 0.5426, 0.7015], ["O", 0.8508, 0.5827, 0.7565], ["O", 0.7374, 0.3039, 0.5753], ["Si", 0.6706, 0.3804, 0.6082], ["O", 0.9162, 0.7571, 0.7097], ["O", 0.3489, 0.739, 0.7376], ["O", 0.3697, 0.5492, 0.5974], ["O", 0.8922, 0.68, 0.5189], ["Si", 0.742, 0.9809, 0.5636], ["Si", 0.0961, 0.6923, 0.6106], ["O", 0.4, 0.3453, 0.4681], ["N", 0.2228, 0.9966, 0.5314], ["Si", 0.0814, 0.1115, 0.7704], ["Al", 0.9227, 0.0019, 0.6186], ["Al", 0.2951, 0.8718, 0.622], ["O", 0.5451, 0.4971, 0.9099], ["O", 0.5568, 0.309, 0.9474], ["O", 0.5827, 0.4699, 0.5904], ["Si", 0.3377, 0.0381, 0.7726], ["Si", 0.79, 0.5113, 0.6708], ["O", 0.5468, 0.2443, 0.5192], ["Si", 0.4249, 0.6287, 0.7293], ["O", 0.2169, 0.0852, 0.7944], ["Si", 0.5938, 0.9412, 0.6968], ["Al", 0.5285, 0.8991, 0.7861], ["Si", 0.9055, 0.8183, 0.5133], ["N", 0.3641, 0.5999, 0.8421], ["Si", 0.8741, 0.4667, 0.8752], ["O", 0.1449, 0.0641, 0.9736], ["O", 0.3442, 0.8041, 0.5181], ["Si", 0.5391, 0.9737, 0.9484], ["O", 0.4044, 0.1486, 0.7557], ["O", 0.3834, 0.3371, 0.8981], ["Si", 0.9379, 0.5806, 0.5476], ["O", 0.2994, 0.3943, 0.6462], ["Al", 0.3234, 0.4957, 0.8041], ["O", 0.2381, 0.9661, 0.9113], ["Si", 0.6565, 0.1772, 0.5056], ["Si", 0.5088, 0.1993, 0.6373], ["N", 0.9326, 0.5301, 0.6815], ["O", 0.861, 0.3383, 0.8917], ["O", 0.8084, 0.8157, 0.9093], ["O", 0.7085, 0.4497, 0.7027], ["N", 0.4999, 0.6471, 0.5435], ["Si", 0.6074, 0.2267, 0.8506], ["O", 0.1757, 0.6245, 0.8863], ["O", 0.0555, 0.9292, 0.6926], ["O", 0.8431, 0.4285, 0.9637], ["O", 0.2706, 0.9018, 0.4564], ["Si", 0.4495, 0.2423, 0.7253], ["O", 0.4414, 0.9997, 0.4936], ["Si", 0.783, 0.1106, 0.7171], ["O", 0.7595, 0.2807, 0.5025], ["Si", 0.3667, 0.2777, 0.8554], ["O", 0.567, 0.3046, 0.739], ["O", 0.9925, 0.4158, 0.7617], ["Si", 0.8737, 0.4625, 0.7805], ["Si", 0.6287, 0.4902, 0.8717], ["N", 0.4232, 0.8457, 0.5917], ["O", 0.6475, 0.6226, 0.4617], ["O", 0.6807, 0.1735, 0.8153], ["O", 0.2434, 0.012, 0.6246], ["O", 0.9681, 0.8615, 0.854], ["O", 0.765, 0.3811, 0.7726], ["O", 0.0355, 0.0997, 0.6424], ["O", 0.2126, 0.3954, 0.5743], ["O", 0.9822, 0.5234, 0.8971], ["O", 0.0428, 0.4989, 0.5388], ["O", 0.5452, 0.6548, 0.7081], ["N", 0.0807, 0.1464, 0.7241], ["Si", 0.0215, 0.0628, 0.6924], ["Si", 0.9829, 0.8237, 0.6748], ["O", 0.156, 0.8456, 0.967], ["O", 0.9572, 0.3345, 0.4642], ["Si", 0.6356, 0.7161, 0.6784], ["O", 0.2106, 0.484, 0.7733], ["O", 0.8086, 0.0574, 0.5956], ["O", 0.6269, 0.3623, 0.854], ["O", 0.0405, 0.8474, 0.5222], ["O", 0.8142, 0.0838, 0.7624], ["Si", 0.1033, 0.4848, 0.7457], ["O", 0.9059, 0.8719, 0.6395], ["O", 0.3473, 0.3322, 0.7202], ["Si", 0.4254, 0.7577, 0.5529], ["O", 0.6077, 0.2937, 0.6386], ["O", 0.3593, 0.7524, 0.9022], ["Si", 0.8208, 0.3473, 0.5409], ["Si", 0.4839, 0.6401, 0.8176], ["O", 0.6408, 0.9071, 0.5822], ["Si", 0.9969, 0.234, 0.4948], ["O", 0.003, 0.7308, 0.9202], ["Si", 0.9384, 0.6279, 0.7224], ["O", 0.7737, 0.4457, 0.6296], ["O", 0.7706, 0.2447, 0.7109], ["O", 0.8531, 0.8372, 0.9841], ["O", 0.0, 0.9485, 0.924], ["Al", 0.0671, 0.3837, 0.5711], ["O", 0.4743, 0.1988, 0.8454], ["O", 0.7665, 0.2206, 0.9529], ["O", 0.4113, 0.9744, 0.8047], ["O", 0.8326, 0.8894, 0.5461], ["O", 0.3919, 0.4051, 0.9748], ["O", 0.6494, 0.1412, 0.459], ["N", 0.4283, 0.8998, 0.9719], ["O", 0.7436, 0.6382, 0.6697], ["O", 0.1088, 0.5916, 0.9629], ["Si", 0.6385, 0.2034, 0.9373], ["Si", 0.3144, 0.6321, 0.8879], ["O", 0.2803, 0.9583, 0.7384], ["O", 0.3412, 0.5393, 0.9247], ["O", 0.6655, 0.9142, 0.9568], ["O", 0.9798, 0.6502, 0.5881], ["Si", 0.2636, 0.4722, 0.6084], ["O", 0.3303, 0.8439, 0.6707], ["N", 0.6683, 0.6876, 0.9675], ["O", 0.2512, 0.2027, 0.862], ["O", 0.4657, 0.1829, 0.6818], ["O", 0.0645, 0.6167, 0.7403], ["Si", 0.4252, 0.3057, 0.514], ["O", 0.5919, 0.5748, 0.8363], ["Si", 0.5493, 0.8658, 0.615], ["O", 0.4917, 0.9662, 0.9039], ["O", 0.0738, 0.0576, 0.8585], ["Si", 0.8664, 0.3133, 0.9399], ["N", 0.8667, 0.8512, 0.467], ["O", 0.66, 0.9558, 0.7977], ["O", 0.1283, 0.6189, 0.4648], ["O", 0.664, 0.0558, 0.7052], ["O", 0.5177, 0.7624, 0.8043], ["O", 0.7546, 0.5294, 0.8852], ["O", 0.882, 0.0647, 0.6876], ["Si", 0.1271, 0.8972, 0.5547], ["Si", 0.287, 0.4262, 0.693], ["Si", 0.3245, 0.9307, 0.4989], ["O", 0.1565, 0.563, 0.6252], ["Si", 0.4357, 0.4292, 0.9282], ["O", 0.1573, 0.177, 0.5776], ["O", 0.8916, 0.475, 0.8276], ["O", 0.4431, 0.5665, 0.774], ["Si", 0.7462, 0.057, 0.8037], ["Si", 0.975, 0.9871, 0.8337], ["O", 0.8475, 0.0361, 0.8361], ["Si", 0.1554, 0.1467, 0.8361], ["Si", 0.0503, 0.4701, 0.6596], ["O", 0.6825, 0.8345, 0.6962], ["Si", 0.1368, 0.0757, 0.6093], ["O", 0.0188, 0.9961, 0.7877], ["O", 0.8331, 0.4832, 0.5453], ["Si", 0.6986, 0.3433, 0.7324], ["O", 0.4305, 0.4213, 0.5387], ["O", 0.0226, 0.3906, 0.6219], ["O", 0.0697, 0.7318, 0.6557], ["O", 0.9873, 0.257, 0.9473], ["Si", 0.942, 0.8408, 0.9009], ["N", 0.4943, 0.9101, 0.7302], ["O", 0.5761, 0.1018, 0.9637], ["O", 0.0494, 0.9882, 0.5834], ["O", 0.4615, 0.151, 0.5991], ["Al", 0.3652, 0.8913, 0.9154], ["Si", 0.4761, 0.5263, 0.5662], ["O", 0.9433, 0.1139, 0.4853], ["Si", 0.2162, 0.1452, 0.5341], ["O", 0.9544, 0.2907, 0.5414], ["Si", 0.1303, 0.9598, 0.9406], ["Si", 0.7488, 0.7988, 0.9531], ["N", 0.1766, 0.7973, 0.5888], ["O", 0.5457, 0.9584, 0.6511], ["O", 0.5816, 0.7444, 0.6353]]}, "structure_after_r2scan": {"lattice_angstrom": [[11.81, 0.0, 0.0], [0.0, 11.81, 0.0], [0.0, 0.0, 33.636]], "sites_fractional": [["In", 0.9442, 0.9828, 0.4411], ["In", 0.2865, 0.2731, 0.4303], ["In", 0.0232, 0.5035, 0.4424], ["In", 0.2089, 0.7476, 0.4373], ["In", 0.5163, 0.0141, 0.4406], ["In", 0.7749, 0.262, 0.4341], ["In", 0.5167, 0.5253, 0.4395], ["In", 0.7472, 0.733, 0.4391], ["P", 0.1336, 0.3759, 0.3948], ["P", 0.38, 0.1168, 0.3938], ["P", 0.0955, 0.8821, 0.3942], ["P", 0.3683, 0.633, 0.3992], ["P", 0.626, 0.3789, 0.3972], ["P", 0.8741, 0.1247, 0.3902], ["P", 0.6242, 0.8731, 0.3975], ["P", 0.8796, 0.609, 0.3968], ["In", 0.005, 0.251, 0.3502], ["In", 0.2401, 0.9915, 0.3528], ["In", 0.9916, 0.7429, 0.3514], ["In", 0.2566, 0.5065, 0.3512], ["In", 0.5039, 0.2511, 0.3514], ["In", 0.7436, 0.9952, 0.3504], ["In", 0.4973, 0.7508, 0.3527], ["In", 0.75, 0.499, 0.3512], ["P", 0.125, 0.125, 0.3072], ["P", 0.375, 0.375, 0.3072], ["P", 0.125, 0.625, 0.3072], ["P", 0.375, 0.875, 0.3072], ["P", 0.625, 0.125, 0.3072], ["P", 0.875, 0.375, 0.3072], ["P", 0.625, 0.625, 0.3072], ["P", 0.875, 0.875, 0.3072], ["In", 0.0, 0.0, 0.2633], ["In", 0.25, 0.25, 0.2633], ["In", 0.0, 0.5, 0.2633], ["In", 0.25, 0.75, 0.2633], ["In", 0.5, 0.0, 0.2633], ["In", 0.75, 0.25, 0.2633], ["In", 0.5, 0.5, 0.2633], ["In", 0.75, 0.75, 0.2633], ["P", 0.125, 0.375, 0.2194], ["P", 0.375, 0.125, 0.2194], ["P", 0.125, 0.875, 0.2194], ["P", 0.375, 0.625, 0.2194], ["P", 0.625, 0.375, 0.2194], ["P", 0.875, 0.125, 0.2194], ["P", 0.625, 0.875, 0.2194], ["P", 0.875, 0.625, 0.2194], ["In", 0.0, 0.25, 0.1756], ["In", 0.25, 0.0, 0.1756], ["In", 0.0, 0.75, 0.1756], ["In", 0.25, 0.5, 0.1756], ["In", 0.5, 0.25, 0.1756], ["In", 0.75, 0.0, 0.1756], ["In", 0.5, 0.75, 0.1756], ["In", 0.75, 0.5, 0.1756], ["P", 0.125, 0.125, 0.1317], ["P", 0.375, 0.375, 0.1317], ["P", 0.125, 0.625, 0.1317], ["P", 0.375, 0.875, 0.1317], ["P", 0.625, 0.125, 0.1317], ["P", 0.875, 0.375, 0.1317], ["P", 0.625, 0.625, 0.1317], ["P", 0.875, 0.875, 0.1317], ["In", 0.0001, 0.9999, 0.0898], ["In", 0.2501, 0.2518, 0.0871], ["In", 0.0014, 0.4952, 0.0846], ["In", 0.254, 0.745, 0.0893], ["In", 0.4951, 0.008, 0.0885], ["In", 0.7467, 0.2566, 0.086], ["In", 0.4949, 0.5051, 0.0868], ["In", 0.7588, 0.7425, 0.0876], ["P", 0.1296, 0.368, 0.0381], ["P", 0.3746, 0.1323, 0.0411], ["P", 0.1257, 0.87, 0.0505], ["P", 0.3691, 0.6284, 0.0385], ["P", 0.629, 0.3952, 0.0425], ["P", 0.8806, 0.1251, 0.0431], ["P", 0.6155, 0.8675, 0.051], ["P", 0.8849, 0.6258, 0.0402], ["In", 0.0403, 0.2026, 0.9982], ["In", 0.2723, 0.9631, 0.0059], ["In", 0.0144, 0.7545, 0.9957], ["In", 0.2353, 0.5131, 0.9922], ["In", 0.4809, 0.2881, 0.0032], ["In", 0.759, 0.976, 0.0124], ["In", 0.5089, 0.75, 0.9972], ["In", 0.7343, 0.5341, 0.9929], ["Si", 0.3418, 0.8619, 0.7156], ["O", 0.6364, 0.1601, 0.8924], ["O", 0.0523, 0.2109, 0.8031], ["O", 0.1195, 0.2164, 0.5023], ["Si", 0.0523, 0.6099, 0.9156], ["N", 0.1163, 0.4328, 0.7001], ["O", 0.32, 0.2112, 0.5205], ["O", 0.6839, 0.064, 0.5295], ["O", 0.3415, 0.3593, 0.8189], ["O", 0.3248, 0.5423, 0.7016], ["O", 0.8269, 0.5809, 0.7583], ["O", 0.7293, 0.2975, 0.5763], ["Si", 0.6564, 0.3771, 0.6064], ["O", 0.8973, 0.7485, 0.7071], ["O", 0.3277, 0.7377, 0.7374], ["O", 0.379, 0.5284, 0.6014], ["O", 0.8842, 0.6777, 0.5177], ["Si", 0.7303, 0.9757, 0.5626], ["Si", 0.0911, 0.6904, 0.6086], ["O", 0.4063, 0.3493, 0.4666], ["N", 0.2128, 0.9991, 0.5302], ["Si", 0.0632, 0.1082, 0.7693], ["Al", 0.9123, 0.9946, 0.6152], ["Al", 0.2804, 0.8722, 0.621], ["O", 0.5216, 0.4974, 0.909], ["O", 0.5615, 0.3028, 0.949], ["O", 0.5885, 0.4752, 0.5843], ["Si", 0.3168, 0.0329, 0.7721], ["Si", 0.7608, 0.504, 0.6729], ["O", 0.5377, 0.236, 0.5198], ["Si", 0.4008, 0.6265, 0.7281], ["O", 0.1973, 0.0797, 0.7948], ["Si", 0.5742, 0.9382, 0.6954], ["Al", 0.5097, 0.8952, 0.7844], ["Si", 0.8959, 0.8164, 0.5123], ["N", 0.3434, 0.6, 0.8402], ["Si", 0.8524, 0.4632, 0.8764], ["O", 0.1307, 0.0613, 0.975], ["O", 0.3271, 0.8054, 0.5164], ["Si", 0.5262, 0.9688, 0.9473], ["O", 0.3802, 0.1448, 0.7549], ["O", 0.3572, 0.3434, 0.8983], ["Si", 0.9286, 0.5787, 0.5468], ["O", 0.274, 0.3914, 0.6468], ["Al", 0.3057, 0.4914, 0.8033], ["O", 0.2231, 0.9743, 0.911], ["Si", 0.6495, 0.1741, 0.505], ["Si", 0.4707, 0.2121, 0.6353], ["N", 0.9028, 0.5174, 0.6853], ["O", 0.8454, 0.3341, 0.8922], ["O", 0.795, 0.8136, 0.9088], ["O", 0.6754, 0.4476, 0.7045], ["N", 0.4744, 0.6428, 0.541], ["Si", 0.5873, 0.2202, 0.853], ["O", 0.1512, 0.6254, 0.8831], ["O", 0.0354, 0.9224, 0.6923], ["O", 0.8312, 0.4164, 0.9655], ["O", 0.2677, 0.9084, 0.4545], ["Si", 0.4248, 0.2405, 0.7254], ["O", 0.436, 0.9987, 0.4946], ["Si", 0.7626, 0.1094, 0.7166], ["O", 0.7491, 0.2804, 0.5033], ["Si", 0.3471, 0.2782, 0.8563], ["O", 0.5431, 0.2978, 0.7404], ["O", 0.9676, 0.4121, 0.7634], ["Si", 0.8484, 0.4592, 0.7818], ["Si", 0.6068, 0.4852, 0.8714], ["N", 0.4077, 0.8452, 0.5899], ["O", 0.6424, 0.6148, 0.4628], ["O", 0.6537, 0.168, 0.8157], ["O", 0.2278, 0.0112, 0.625], ["O", 0.9528, 0.8627, 0.854], ["O", 0.7417, 0.3762, 0.773], ["O", 0.0191, 0.0938, 0.6416], ["O", 0.2037, 0.3966, 0.5735], ["O", 0.9592, 0.5243, 0.8976], ["O", 0.0314, 0.4956, 0.5359], ["O", 0.5193, 0.6514, 0.7056], ["N", 0.0659, 0.1403, 0.7228], ["Si", 0.0028, 0.0564, 0.6919], ["Si", 0.9682, 0.8153, 0.6729], ["O", 0.1444, 0.8439, 0.9649], ["O", 0.9458, 0.3333, 0.4645], ["Si", 0.6125, 0.7121, 0.6768], ["O", 0.1867, 0.4778, 0.7755], ["O", 0.7954, 0.0523, 0.5949], ["O", 0.6059, 0.3563, 0.8551], ["O", 0.0303, 0.8489, 0.5207], ["O", 0.7919, 0.0885, 0.7624], ["Si", 0.0794, 0.4801, 0.7483], ["O", 0.894, 0.8665, 0.6373], ["O", 0.3244, 0.3329, 0.7213], ["Si", 0.4056, 0.7558, 0.5513], ["O", 0.576, 0.2982, 0.6341], ["O", 0.3339, 0.7614, 0.8968], ["Si", 0.8106, 0.3451, 0.5419], ["Si", 0.4652, 0.6364, 0.816], ["O", 0.627, 0.9032, 0.5807], ["Si", 0.9836, 0.2329, 0.4954], ["O", 0.9875, 0.7309, 0.9208], ["Si", 0.9148, 0.6227, 0.7239], ["O", 0.7554, 0.4328, 0.6327], ["O", 0.746, 0.2438, 0.7097], ["O", 0.8397, 0.8366, 0.9834], ["O", 0.9859, 0.9486, 0.9243], ["Al", 0.0588, 0.3865, 0.5705], ["O", 0.4528, 0.1937, 0.8508], ["O", 0.7661, 0.2034, 0.9524], ["O", 0.3927, 0.9694, 0.8037], ["O", 0.8225, 0.8838, 0.5462], ["O", 0.3803, 0.4136, 0.9725], ["O", 0.6429, 0.1412, 0.4582], ["N", 0.4143, 0.8963, 0.9705], ["O", 0.7193, 0.6315, 0.6692], ["O", 0.095, 0.5883, 0.9615], ["Si", 0.6349, 0.1935, 0.9385], ["Si", 0.289, 0.6401, 0.8845], ["O", 0.2591, 0.954, 0.7379], ["O", 0.3167, 0.5529, 0.9229], ["O", 0.6489, 0.9044, 0.9551], ["O", 0.9733, 0.6466, 0.5868], ["Si", 0.257, 0.4732, 0.6077], ["O", 0.3133, 0.8405, 0.6697], ["N", 0.6588, 0.6816, 0.9679], ["O", 0.2282, 0.2074, 0.8609], ["O", 0.4416, 0.1878, 0.6808], ["O", 0.0409, 0.6114, 0.7416], ["Si", 0.4204, 0.303, 0.5126], ["O", 0.571, 0.5673, 0.835], ["Si", 0.5339, 0.8632, 0.6132], ["O", 0.4764, 0.9672, 0.9031], ["O", 0.0509, 0.0613, 0.8578], ["Si", 0.8578, 0.3049, 0.94], ["N", 0.8558, 0.8504, 0.4665], ["O", 0.6414, 0.9519, 0.7956], ["O", 0.1259, 0.6215, 0.4654], ["O", 0.6454, 0.0512, 0.7046], ["O", 0.5019, 0.7573, 0.8022], ["O", 0.7316, 0.5229, 0.8866], ["O", 0.864, 0.0637, 0.6884], ["Si", 0.1171, 0.8994, 0.553], ["Si", 0.2621, 0.4235, 0.6931], ["Si", 0.3159, 0.9346, 0.4979], ["O", 0.1685, 0.5774, 0.6176], ["Si", 0.4043, 0.4447, 0.9254], ["O", 0.148, 0.178, 0.5774], ["O", 0.8665, 0.472, 0.8287], ["O", 0.4222, 0.5629, 0.7725], ["Si", 0.724, 0.0553, 0.8031], ["Si", 0.9542, 0.9877, 0.8332], ["O", 0.8256, 0.0337, 0.8354], ["Si", 0.135, 0.1471, 0.8351], ["Si", 0.0143, 0.4487, 0.6654], ["O", 0.6605, 0.8293, 0.695], ["Si", 0.1234, 0.0763, 0.6088], ["O", 0.9973, 0.9953, 0.787], ["O", 0.8234, 0.4811, 0.5469], ["Si", 0.6731, 0.3385, 0.7333], ["O", 0.4238, 0.4144, 0.5389], ["O", 0.0105, 0.3955, 0.6221], ["O", 0.0565, 0.7244, 0.6541], ["O", 0.9833, 0.257, 0.9459], ["Si", 0.9279, 0.8414, 0.9009], ["N", 0.4739, 0.9089, 0.7287], ["O", 0.5699, 0.0924, 0.9645], ["O", 0.0377, 0.991, 0.5811], ["O", 0.4117, 0.169, 0.5983], ["Al", 0.3482, 0.8955, 0.9145], ["Si", 0.4699, 0.5214, 0.565], ["O", 0.9283, 0.1137, 0.4859], ["Si", 0.2056, 0.1474, 0.5333], ["O", 0.9436, 0.2898, 0.5423], ["Si", 0.1168, 0.9609, 0.9406], ["Si", 0.7362, 0.7942, 0.9525], ["N", 0.164, 0.8021, 0.5874], ["O", 0.5289, 0.9554, 0.6493], ["O", 0.5635, 0.7408, 0.6332]]}, "definitions": "The barrier for holes is the channel's valence edge less the insulator's, and that for electrons is the insulator's conduction edge less the channel's. By our own rule, the glass's valence edge passes over one filled level for every 20 anions, which in oxides usually puts it 0.2 to 0.7 eV under the highest, and with nitrogen can put it further. Its conduction edge passes over up to as many empty levels that are spread over fewer than ten atoms.", "run_times": ["r²SCAN and HSE06 on the channel's crystal in our DFT code (8 atoms): 28 s on 16 vCPUs (AMD EPYC).", "melt, quench and vibrations of the glass with PET-MAD, 6 runs (117 atoms): 2,857 to 3,039 s each on 4 vCPUs (AMD EPYC).", "r²SCAN relaxation of the glass in our DFT code, 6 runs (117 atoms): 100 to 266 s each on 16 vCPUs (AMD EPYC, Intel Xeon).", "levels of the glass in our DFT code, once with HSE06 and twice with dielectric-dependent PBE0, 6 runs (117 atoms): 205 to 927 s each on 16 vCPUs (AMD EPYC, Intel Xeon).", "melt and quench of the insulator on the channel with PET-MAD, 10 runs (265 atoms): 880 to 2,311 s each on 16 vCPUs (AMD EPYC, Intel Xeon).", "r²SCAN relaxation of the stack in our DFT code, 10 runs (265 atoms): 203 to 427 s each on 16 vCPUs (AMD EPYC, Intel Xeon)."]}